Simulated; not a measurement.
{"formula": "C4H10BrNO", "space_group": "P2_1/c", "property": "band gap", "method": {"name": "HSE06, without phonons or spin–orbit coupling, but for the values that name the coupling", "program": "dft", "known_error": "In our tests on crystals of molecules or rare-gas atoms, HSE06's gap was 2 to 4.6 eV narrower than our G₀W₀'s and 3.8 narrower than one measured band gap, though 0.3 above one edge of absorption."}, "structure": {"cell": {"a": 6.037, "b": 10.209, "c": 10.052, "beta": 100.67}, "sites": [["C", "4e", 0.1763, 0.2132, 0.2322], ["C", "4e", 0.1781, 0.527, 0.7079], ["C", "4e", 0.3109, 0.22, 0.1197], ["C", "4e", 0.3121, 0.5073, 0.5966], ["H", "4e", -0.0037, 0.2193, 0.1909], ["H", "4e", -0.0018, 0.531, 0.6663], ["H", "4e", 0.1068, 0.0766, 0.3717], ["H", "4e", 0.2241, 0.2096, 0.8069], ["H", "4e", 0.2289, 0.616, 0.7651], ["H", "4e", 0.269, 0.1893, 0.5637], ["H", "4e", 0.2732, 0.5864, 0.5231], ["H", "4e", 0.3815, 0.083, 0.3579], ["H", "4e", 0.4925, 0.2188, 0.1609], ["H", "4e", 0.4937, 0.5098, 0.6384], ["O", "4e", 0.2553, 0.1136, 0.0281], ["N", "4e", 0.2163, 0.0852, 0.304], ["Br", "4e", 0.2474, 0.6243, 0.0693]], "relaxed_in": "r²SCAN+rVV10", "starting_structure": "a measured one from the Crystallography Open Database"}, "values": {"band_gap_eV": 6.19, "gap_type": "direct", "valence_top_at": "Γ", "conduction_bottom_at": "Γ", "least_direct_gap_eV": 6.19, "band_gap_with_spin_orbit_eV": 6.12}, "ground_state": {"method": "r²SCAN+rVV10", "program": "dft", "energy_above_hull_meV_per_atom": 153, "band_gap_eV": 5.38, "magnetic_order": "none"}, "notes_on_the_results": {"notes": ["The gap with spin–orbit coupling is HSE06's, less the 0.07 eV that the coupling takes from the gap in r²SCAN on this structure."]}, "run_times": {"this_property": ["HSE06 single point with band energies (68 atoms, 12 k-points, bands at 8 k-points): 31 s on 16 vCPUs (Intel Xeon 6975P-C).", "r²SCAN single point, 2 runs (68 atoms): 14 s (20 k-points) and 67 s (60 k-points) on 4 vCPUs.", "r²SCAN single point with band energies (68 atoms, 20 k-points, bands at 64 k-points): 17 s on 16 vCPUs (AMD EPYC).", "r²SCAN single point with band energies (68 atoms, 20 k-points, bands at 27 k-points): 1.8 min on 4 vCPUs (AMD EPYC 7R43).", "r²SCAN+SOC single point with band energies (68 atoms, 20 k-points, with a search for the band edges over many further k-points): 27 s on 16 vCPUs (AMD EPYC).", "Together these used 33 vCPU-minutes.", "Of these, the runs added for a study of the band edges with spin–orbit coupling (methods run: r²SCAN, r²SCAN+SOC) used 24 vCPU-minutes.", "A calculation may also rest on runs that weren't added for it."]}}